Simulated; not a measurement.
{"formula": "Ba2InGa7", "space_group": "P-4m2", "property": "orbital make-up of the electronic states", "method": {"name": "r²SCAN, with Löwdin's projections of the states", "program": "our DFT code", "known_error": "In our tests on 61 crystals, our DFT code and VASP agreed within 0.05 eV on a centre and 1 point on a share nine times in ten, but another choice of orbitals often changes a share by 10 to 60% of itself, and typically moves a centre by 0.1 eV, or by 0.3 for an early metal's d and 0.7 for a metal's p."}, "notes": ["Our DFT code projects the states on free atoms' orbitals, made orthogonal by Löwdin's method, and our own script averages over energy, so counts and shares are approximate.", "A shell's centre is the mean energy of the middle 80% of its filled states, over all its element's atoms, and its marks are the means around their 10% and 90% points. Its count includes its share of the bonds, so a formally empty shell has one too.", "Energies are from the Fermi level, and states are counted down to −17 eV. A shell may have gaps between its marks, so its centre is a mean and needn't be a level. Weight in a distant band can pull a mark far out, and the centre too.", "Densities of states are of both spins, and are converged to about 5%, except beside narrow peaks and in dips. Those at the Fermi level are averaged over about 0.1 eV, so beside a steep edge they take in its tail.", "The rest of the states lies in shells that aren't named, such as most elements' outer s, or in no orbital, as between the atoms. Most metals' empty p shells aren't projected on, so their neighbours' counts and shares take in part of that weight.", "The empty d shell of Ba is projected on for the shares, and not for the counts.", "The d shell of Ba is wide enough to take in part of the neighbours' states, so its weight at the Fermi level can be too high.", "These states are calculated without spin–orbit coupling, which would split Ba 5p and In 5p."], "values": {"filled_shells": {"Ba 5p": {"electrons_per_atom": 5.9, "centre_eV": -13.8, "lower_mark_eV": -14.0, "upper_mark_eV": -12.6}, "In 5s": {"electrons_per_atom": 1.1, "centre_eV": -5.78, "lower_mark_eV": -9.3, "upper_mark_eV": -2.0}, "In 5p": {"electrons_per_atom": 2.1, "centre_eV": -3.55, "lower_mark_eV": -9.1, "upper_mark_eV": -0.8}, "Ga 4s": {"electrons_per_atom": 1.1, "centre_eV": -6.37, "lower_mark_eV": -9.3, "upper_mark_eV": -2.5}, "Ga 4p": {"electrons_per_atom": 2.3, "centre_eV": -3.18, "lower_mark_eV": -8.7, "upper_mark_eV": -0.8}}, "states_at_the_fermi_level_per_eV_per_atom": 0.23, "mean_states_per_eV_per_atom_in_ranges_from_the_fermi_level": {"−1.5 to 0 eV": 0.37, "−0.3 to 0 eV": 0.23, "0 to 0.3 eV": 0.22, "0 to 1.5 eV": 0.37}, "shares_at_the_fermi_level_percent": {"Ga 4p": 61, "Ba 5d": 15, "Ga 4s": 11, "In 5p": 8, "In 5s": 3, "the rest": 3}, "states_at_the_fermi_level_per_eV_per_atom_of_its_element": {"Ba 5d": 0.17, "In 5s": 0.057, "In 5p": 0.17, "Ga 4s": 0.035, "Ga 4p": 0.2}}, "structure": {"cell": {"a": 4.62, "c": 10.901}, "sites": [["Ba", "2g", 0, 0.5, 0.2581], ["In", "1a", 0, 0, 0], ["Ga", "1b", 0.5, 0.5, 0], ["Ga", "1c", 0.5, 0.5, 0.5], ["Ga", "1d", 0, 0, 0.5], ["Ga", "2g", 0, 0.5, 0.624], ["Ga", "2g", 0, 0.5, 0.8613]], "relaxed_in": "r²SCAN", "starting_structure": "a calculated one from the Alexandria database"}, "ground_state": {"method": "r²SCAN", "program": "our DFT code", "energy_above_hull_meV_per_atom": 10, "magnetic_order": "none"}, "notes_on_the_results": {"notes": ["Within 1.5 eV of the Fermi level the density of states, per eV and atom and averaged over about 0.1 eV, is highest (0.61) at +1.35 eV. Within 1.5 eV of the Fermi level it is lowest (0.20) at +0.25 eV."]}, "run_times": {"this_property": ["Our DFT code, r²SCAN single point with density of states, 2 runs (10 atoms, 256 k-points, 1,176-point k-mesh for the density of states): 35 to 36 s each on 16 vCPUs (AMD EPYC).", "Of these, the runs added for the analysis of the shells (methods run: r²SCAN) used 9.3 vCPU-minutes.", "Of these, the runs added for the analysis of the Fermi level (methods run: r²SCAN) used 9.6 vCPU-minutes.", "A calculation may also rest on runs that weren't added for it."]}}